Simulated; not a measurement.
{"formula": "RbKP3", "space_group": "Fmmm", "property": "relaxed structure and formation energy", "method": {"name": "r²SCAN+rVV10", "program": "dft"}, "notes": ["A learned potential took the relaxation's first steps, and DFT finished it. No distortion of lower symmetry was looked for, except any that an order of spins or orbitals brings, so the crystal may be unstable against one.", "The hull is built from a list of measured and predicted phases of these elements, in the same method. Most of those were relaxed by a learned potential and then loosely by DFT, which in a few left the potential's cell as it was.", "A label such as P1 counts that element's sites, in the structure's order.", "The formation energy is relative to bcc Rb, bcc K and black P (measured enthalpies usually start from red P or else from white P, which lies higher).", "Our list of phases has no other structure of this formula, so none was compared."], "caution": "Some of these results are doubtful; see the notes after them.", "values": {"formation_energy_eV_per_atom": -0.564, "energy_above_hull_meV_per_atom": 0, "cohesive_energy_eV_per_atom": 3.04, "band_gap_eV": 0.9, "gap_is_direct": true, "least_direct_gap_eV": 0.9, "density_g_per_cm3": 2.43, "volume_Å3_per_atom": 29.7, "magnetic_order": "none", "dimensions_of_bonding": 3, "is_polar": false, "nearest_neighbours_Å": {"P–P": 2.15, "K–P": 3.33, "Rb–P": 3.53}, "neighbours": {"Rb": "8 P (4 at 3.53 and 4 at 3.54 Å)", "K": "10 P (2 at 3.33, 4 at 3.34 and 4 at 3.39 Å)", "P1": "2 P at 2.16 Å (120° apart), 2 K at 3.33 Å and 4 Rb at 3.53 Å", "P2": "2 P at 2.15 and 2.16 Å (120° apart), 4 K (2 at 3.34 and 2 at 3.39 Å) and 2 Rb at 3.54 Å"}, "lowest_mixture_of_other_formulas": [{"formula": "K2P3", "space_group": "Fddd", "share_of_atoms": 0.5, "formation_energy_eV_per_atom": -0.56, "structure_is_from": "the Materials Project"}, {"formula": "Rb2P3", "space_group": "Fmmm", "share_of_atoms": 0.5, "formation_energy_eV_per_atom": -0.567, "structure_is_from": "the Materials Project"}], "energy_above_that_mixture_meV_per_atom": -1}, "structure": {"cell": {"a": 8.501, "b": 9.416, "c": 14.841}, "sites": [["Rb", "8f", 0.25, 0.25, 0.25], ["K", "8h", 0, 0.2299, 0], ["P", "8i", 0, 0, 0.355], ["P", "16n", 0.2199, 0, 0.4274]], "relaxed_in": "r²SCAN+rVV10", "before_relaxation": {"source": "a calculated one, made by putting other elements into a structure from the Materials Project or the Crystallography Open Database and relaxing it with the learned potential PET-OMat", "space_group": "Fmmm", "cell": {"a": 8.769, "b": 9.535, "c": 15.305}, "sites": [["Rb", "8f", 0.25, 0.25, 0.25], ["K", "8h", 0, 0.2295, 0], ["P", "8i", 0, 0, 0.3577], ["P", "16n", 0.2147, 0, 0.429]]}}, "notes_on_the_results": {"notes": ["The relaxed crystal is itself among the listed phases, one from OQMD.", "No moments survive from a start with parallel spins.", "The band gap is direct, at the zone-boundary point k = (0, 1, 0). Here k is in the reciprocal axes of the conventional cell.", "At its size, the gap in r²SCAN+rVV10 is typically 20 to 40% too narrow, by our tests, and can be under half the real one."], "on_the_method": {"known_error": "On compounds with a large volume per atom in our tests, it missed measured formation enthalpies by 0.06 eV per atom and volumes by 1.7% on average. Its competing phases and elements may have used any of our builds. Put on one zero, their energies agreed within 0.13 meV per atom in nine of ten, but about one magnetic run in fifty ended in another state."}}, "run_times": {"relaxation_and_ground_state": ["r²SCAN+rVV10 single point, 2 runs (10 atoms): 15 s (32 k-points, spin-polarised) and 16 s (147 k-points) on 4 vCPUs (Intel Xeon).", "r²SCAN+rVV10 relaxation (10 atoms, 75 k-points, 5 steps): 5 s on 16 vCPUs (AMD EPYC).", "r²SCAN+rVV10 single point with band energies (10 atoms, 32 k-points, bands at 51 k-points): 6 s on 16 vCPUs (Intel Xeon).", "r²SCAN+rVV10 single point with band energies (10 atoms, 32 k-points, bands at 4 k-points): 9 s on 4 vCPUs (Intel Xeon).", "Together these used 5.6 vCPU-minutes."]}}